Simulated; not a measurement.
{"series": "Ru (in place of Cu) paired with another guest in CuAl₂", "what_changes": "the other guest", "about": "These values are gathered from the members' own records, and the series may have further members that aren't given here. A pair of members is compared in the methods that have both. The methods disagree on it if two put it in opposite orders, each by more than any stated margin, and it's otherwise too close to tell if one is within that margin. Signs are counted likewise. A percentage is null where the mean size is within the margin. Agreement between methods doesn't show that they're right.", "quantities": [{"quantity": "the greatest binding energy among the forms calculated, positive where the two attract, in eV", "methods_and_checks": ["Plane-wave PAW DFT in VASP 6.6.1, at 0 K and with no zero-point energy, in one periodic supercell of the ideal crystal. The learned potential PET-MAD proposed starts, and r²SCAN relaxed them. PBEsol and RPBE are single points on those structures, scaled to each one's own volume, and might themselves prefer others. All three share r²SCAN's corrections for a denser k-mesh and for elastic images. Against five measured pairs of substitutional metals in Cu and Ag, r²SCAN's mean error is 0.03 eV (29%), and it missed our mark on their differences, so close members may be out of order. It binds six measured pairs with interstitial guests in Nb and Ta 8 to 80% too weakly, which met our mark for two interstitials, and missed it for an interstitial with a substitutional guest. Compounds haven't been checked. In three tests in Al and Cu, a larger cell moved r²SCAN's values by 0.001 to 0.08 eV (2 to 60%)."], "members": [{"member": "C (between the sites)", "note": "r²SCAN's are 2.39 Å apart. Its own record lists doubts.", "r²SCAN": 0.21, "PBEsol": 0.228, "RPBE": 0.127}, {"member": "N (between the sites)", "note": "r²SCAN's are 3.84 Å apart. Its own record lists doubts.", "r²SCAN": 0.09, "PBEsol": 0.093, "RPBE": 0.099}, {"member": "O (between the sites)", "note": "r²SCAN's are 3.82 Å apart. Its own record lists doubts.", "r²SCAN": 0.124, "PBEsol": 0.122, "RPBE": 0.123}], "agreement": {"margin": 0.02, "all methods": {"on_each_member's_sign": {"agree": 3, "disagree": 0}, "on_each_pair's_order": {"agree": 2, "disagree": 0, "too_close_to_tell": 1}}, "PBEsol against r²SCAN": {"on_each_member's_sign": {"agree": 3, "disagree": 0}, "on_each_pair's_order": {"agree": 3, "disagree": 0}, "mean_difference": 0.00633, "mean_absolute_difference_as_percent_of_the_mean_size": 5.4, "mean_absolute_difference_in_changes_between_members_as_percent_of_their_mean_size": 16.7}, "RPBE against r²SCAN": {"on_each_member's_sign": {"agree": 3, "disagree": 0}, "on_each_pair's_order": {"agree": 2, "disagree": 0, "too_close_to_tell": 1}, "mean_difference": -0.025, "mean_absolute_difference_as_percent_of_the_mean_size": 21.9, "mean_absolute_difference_in_changes_between_members_as_percent_of_their_mean_size": 76.7}}}, {"quantity": "the binding energy of the closest form calculated (r²SCAN's lowest of any within 0.15 Å of the least distance), positive where the two attract, in eV", "methods_and_checks": ["Plane-wave PAW DFT in VASP 6.6.1, at 0 K and with no zero-point energy, in one periodic supercell of the ideal crystal. The learned potential PET-MAD proposed starts, and r²SCAN relaxed them. PBEsol and RPBE are single points on those structures, scaled to each one's own volume, and might themselves prefer others. All three share r²SCAN's corrections for a denser k-mesh and for elastic images. Against five measured pairs of substitutional metals in Cu and Ag, r²SCAN's mean error is 0.03 eV (29%), and it missed our mark on their differences, so close members may be out of order. It binds six measured pairs with interstitial guests in Nb and Ta 8 to 80% too weakly, which met our mark for two interstitials, and missed it for an interstitial with a substitutional guest. Compounds haven't been checked. In three tests in Al and Cu, a larger cell moved r²SCAN's values by 0.001 to 0.08 eV (2 to 60%)."], "members": [{"member": "C (between the sites)", "note": "r²SCAN's are 2.39 Å apart. Its own record lists doubts.", "r²SCAN": 0.21, "PBEsol": 0.228, "RPBE": 0.127}, {"member": "N (between the sites)", "note": "r²SCAN's are 3.22 Å apart. Its own record lists doubts.", "r²SCAN": -0.133, "PBEsol": -0.126, "RPBE": -0.103}, {"member": "O (between the sites)", "note": "r²SCAN's are 3.19 Å apart. Its own record lists doubts.", "r²SCAN": 0.008, "PBEsol": 0.005, "RPBE": 0.027}], "agreement": {"margin": 0.02, "all methods": {"on_each_member's_sign": {"agree": 2, "disagree": 0, "too_close_to_tell": 1}, "on_each_pair's_order": {"agree": 3, "disagree": 0}}, "PBEsol against r²SCAN": {"on_each_member's_sign": {"agree": 2, "disagree": 0, "too_close_to_tell": 1}, "on_each_pair's_order": {"agree": 3, "disagree": 0}, "mean_difference": 0.00733, "mean_absolute_difference_as_percent_of_the_mean_size": 8.0, "mean_absolute_difference_in_changes_between_members_as_percent_of_their_mean_size": 6.1}, "RPBE against r²SCAN": {"on_each_member's_sign": {"agree": 2, "disagree": 0, "too_close_to_tell": 1}, "on_each_pair's_order": {"agree": 3, "disagree": 0}, "mean_difference": -0.0113, "mean_absolute_difference_as_percent_of_the_mean_size": 37.6, "mean_absolute_difference_in_changes_between_members_as_percent_of_their_mean_size": 32.9}}}]}